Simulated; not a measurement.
{"formula": "CsBiCo2Cl8", "space_group": "R-3", "property": "effective masses", "method": {"name": "r²SCAN+U+rVV10 without spin–orbit coupling or phonons, as the bare bands' conductivity masses, averaged over each edge's carriers at 300 K", "program": "The DFT code and BoltzTraP2 26.3.1"}, "notes": ["A carrier's mass is the harmonic mean over directions.", "The distance to the next band is the least at one k-point, among the states within 0.1 eV of the edge.", "Spin–orbit coupling on its heavy atoms can change the masses markedly.", "The moments are held in their order, which a real crystal may have lost at 300 K. Another order, even of nearly the same energy, can halve or double a heavy mass.", "Values are capped at 50 mₑ. A heavier mass is only rough, and the interpolation's noise can make it far too light.", "These masses can depend strongly on the U, and with the same U two codes differed by a quarter in one of our tests. Real carriers in such a crystal may hop as small polarons, which are left out.", "Coordinates of k are in the reciprocal axes of the conventional cell.", "The remaining notes are on the crystal's structure and ground state.", "In our tests on five chlorides and bromides, the gap in r²SCAN with a U was up to 1.5 eV too narrow.", "With spin–orbit coupling a gap in r²SCAN+U+rVV10 is usually too narrow, so it needn't be nearer the real one than the gap without.", "r²SCAN+U+rVV10 can choose the wrong magnetic order, or give one to a crystal that really has none."], "caution": "Some of these results are doubtful; see the notes after them.", "values": {"electron_mass_mₑ": 13, "electron_masses_by_direction_mₑ": {"in the ab plane": 9.0, "along c": "over 50"}, "electron_density_of_states_mass_mₑ": 18, "effective_density_of_conduction_states_at_300_K_per_cm3": 1.9e+21, "conduction_bottom_at": "zone-boundary point k = (0.5, 0, 0.5)", "distance_to_the_next_conduction_band_of_its_spin_eV": 0.18, "hole_mass_mₑ": 18, "hole_masses_by_direction_mₑ": {"in the ab plane": 14, "along c": 33}, "hole_density_of_states_mass_mₑ": 17, "effective_density_of_valence_states_at_300_K_per_cm3": 1.8e+21, "valence_top_at": "near k = (0.65, −0.33, 0.15)", "distance_to_the_next_valence_band_of_its_spin_eV": 0.0}, "structure": {"cell": {"a": 6.436, "c": 27.657}, "sites": [["Cs", "3a", 0, 0, 0], ["Bi", "3b", 0, 0, 0.5], ["Co", "6c", 0, 0, 0.2509], ["Cl", "6c", 0, 0, 0.3306], ["Cl", "18f", -0.0127, 0.3401, 0.4436]], "relaxed_in": "r²SCAN+U+rVV10 (U = 2.3 eV on Co)", "starting_structure": "a calculated one from the Alexandria database"}, "ground_state": {"method": "r²SCAN+U+rVV10", "program": "dft", "energy_above_hull_meV_per_atom": 55, "magnetic_order": "antiferromagnetic"}, "notes_on_the_results": {"notes": ["The conduction band comes within 0.02 eV of its bottom at a point near k = (0.65, −0.33, 0.15) too.", "Electrons, whose edge lies at the zone-boundary point k = (0.5, 0, 0.5): 9.01 mₑ in the ab plane and 160 along c, with a harmonic mean of 13.1. Their band comes within 0.02 eV of that edge at a point near k = (0.65, −0.33, 0.15), where the gap counts as direct. Their density-of-states mass, with all bands and valleys, is 18.2 mₑ. At the edge's own wavevector, the next band of its spin lies 0.24 eV higher. Among the states within 0.1 eV of the edge, that vertical distance falls to about 0.18 eV.", "HSE06 puts the valence top at zone-boundary point k = (0, 0.5, 1), so the holes' masses may differ from these.", "The remaining notes are on the crystal's structure and ground state.", "The crystal's relaxation moved far from the starting structure."], "on_the_method": {"known_error": "We have no test on magnets or on bands as narrow as its electrons' and holes', whose masses depend strongly on the functional and the U, and whose real carriers often hop as small polarons."}}, "run_times": {"this_property": ["r²SCAN+U+rVV10 single point with band energies, 5 runs (12 atoms, 196 k-points, spin-polarised): from 25 s (bands at 2 k-points) to 82 s (bands at 252 k-points) on 16 vCPUs, summing to 4.2 min.", "BoltzTraP2, band interpolation and Boltzmann transport (12 atoms, 12 bands, 259 irreducible k-points): 5 s on 4 vCPUs (AMD EPYC).", "Together these used 68 vCPU-minutes."]}}